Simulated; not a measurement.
{"formula": "Ni7InAs2", "space_group": "I4/mmm", "property": "plasma frequency and Fermi velocity", "method": {"name": "r²SCAN", "program": "The DFT code and BoltzTraP2 26.3.1", "known_error": "In our tests on 28 metals, its plasma frequencies missed the measured ones by 13% in the median and were mostly too high, most of all in the magnets Fe and FeSn, at 1.7 and 2.6 times the measured."}, "notes": ["BoltzTraP2 interpolated the bands from 975 irreducible k-points. The sums over the Fermi surface are at 300 K, without spin–orbit coupling. The plasma frequency is Drude's, unscreened. All electrons are taken to have one mean free path λ, which isn't calculated. Correlations that make electrons heavier are left out."], "structure": {"cell": {"a": 3.738, "c": 18.533}, "sites": [["Ni", "2a", 0, 0, 0], ["Ni", "4d", 0, 0.5, 0.25], ["Ni", "8g", 0, 0.5, 0.0999], ["In", "2b", 0, 0, 0.5], ["As", "4e", 0, 0, 0.1726]], "relaxed_in": "r²SCAN", "starting_structure": "a calculated one from the Alexandria database"}, "values": {"plasma_frequency_eV": 3.81, "rms_fermi_velocity_1e5_m_per_s": 3.59, "resistivity_times_mean_free_path_1e-16_ohm_m2": 14.7, "lowest_plasma_frequency_eV": 3.7, "highest_plasma_frequency_eV": 3.87, "resistivity_times_mean_free_path_along_best_axis_1e-16_ohm_m2": 13.7, "resistivity_times_mean_free_path_along_worst_axis_1e-16_ohm_m2": 17.1}, "ground_state": {"method": "r²SCAN", "program": "dft", "energy_above_hull_meV_per_atom": 23, "magnetic_order": "none"}, "notes_on_the_results": {"notes": ["The plasma frequency is 3.87 eV in the ab plane and 3.70 along c, with a root mean square of 3.81. On their own k-mesh, these sums have 0.56 states per eV and atom at the Fermi level.", "The resistivity times λ is 13.7 × 10⁻¹⁶ Ω m² in the ab plane and 17.1 along c, with a harmonic mean of 14.7."]}, "run_times": {"this_property": ["r²SCAN single point with band energies (10 atoms, 512 k-points, bands at 72 k-points): 23 s on 4 vCPUs (AMD EPYC).", "r²SCAN single point with band energies, 6 runs (10 atoms, 512 k-points): from 5 s (bands at 157 k-points) to 28 s (bands at 975 k-points) on 16 vCPUs (AMD EPYC), summing to 1.7 min.", "BoltzTraP2, band interpolation and Boltzmann transport, 4 runs (10 atoms, 10 bands): from 5 s (72 irreducible k-points) to 14 s (975 irreducible k-points) on 4 vCPUs (AMD EPYC), summing to 33 s.", "Together these used 31 vCPU-minutes."]}}